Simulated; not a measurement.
{"reaction": "TiCl4 + SiH4 → TiHCl3 + SiH3Cl", "what": "Exchange of Cl in titanium tetrachloride with SiH4, giving the hydride and SiH3–Cl, in the gas", "about": "Each species is calculated as one uncharged molecule in vacuum, in its lowest form found, whatever its form in a real solid, liquid or vapour. Molecules are chosen to fill series, and some have never been made.", "series": ["Exchange of Cl in MCl4 with SiH4, giving the hydride and SiH3–Cl, in the gas", "Exchange of X in TiX4 with SiH4, giving the hydride and SiH3–X, in the gas", "Exchange of Cl in TiCl4 with a co-reactant, in the gas"], "method": {"program": "The DFT code, in Gaussian basis sets, with all electrons and scalar relativity (X2C).", "structures": "Shapes, conformers and spins were searched with the learned potential OrbMol-v2. The lowest few of each spin were then relaxed in PBE0-D3(BJ), which also gave the harmonic vibrations. That used x2c-TZVPPall on C and H, and the energies' basis on other atoms.", "energies": "Single points on those structures, each with a search for lower electronic states, in x2c-TZVPPall (quadruple zeta from K on) with added diffuse functions, and with no counterpoise correction. Open shells are unrestricted, and so is a singlet where that lowers it. Each species has the spin that is lowest in ωB97M-V, which is the main method. ωB97M(2) is a double hybrid.", "CCSD(T)": "On restricted Hartree–Fock orbitals, in x2c-TZVPPall, plus MP2's change on going to x2c-QZVPPall with added diffuse functions. Hf to Hg instead have cc-pwCVTZ-PP and cc-pwCVQZ-PP, with core potentials. The valence is correlated, with any shells just under it, and the rest is frozen. It isn't extrapolated to a complete basis.", "thermal_terms": "An ideal gas at 1 bar, of rigid rotors with PBE0-D3(BJ)'s unscaled harmonic vibrations. The entropy of modes under about 100 cm⁻¹ is damped by Grimme's formula. Only one conformer counts, so entropies and free energies of floppy molecules are rough. All the methods share these terms, and the spin–orbit shift.", "charges_and_bond_orders": "Intrinsic charges and spin populations come from the DFT code's own form of intrinsic atomic orbitals, and bond orders are Wiberg–Mayer indices in similar orbitals.", "spin_orbit_coupling": "Only degenerate radicals' first-order lowering is counted, from their PBE0 orbitals, or for a free atom from the DFT code's built-in PBE atom."}, "check_against_measurements": "This reaction counts as unchecked, as the check had too few cases like it. On 30 measured exchange enthalpies (nearly all the mean, per ligand, of replacing all of a centre's halides, methyls or hydrides with HF or water), ωB97M-V is off by a mean of 5 kJ/mol (11%), and passes the marks that were set beforehand.", "check_of_the_search": "Of 139 random reactions that were searched again, with 2.5 times the effort and other random starts, 0 of 263 species and 2 of 32 saddles came out over 4 kJ/mol lower. The largest fall in a barrier was 41 kJ/mol (13%). The reaction enthalpies moved by a mean of 0.1 kJ/mol (0.04%). That leaves out 1 whose repeat hadn't ended.", "products_less_reactants": {"enthalpy_at_298_K_kJ_per_mol": {"ωB97M-V": 77.1, "PBE0-D3(BJ)": 91.1, "r²SCAN-D4": 102.6, "ωB97M(2)": 95.8, "CCSD(T)": 89.5}, "agreement": "The 5 values agree on its sign. They span 25 kJ/mol, or 33% of ωB97M-V's.", "its_parts_kJ_per_mol": {"ωB97M-V electronic energy": 79.5, "spin–orbit shift": 0.0, "PBE0-D3(BJ) zero-point energy": -0.4, "heating to 298 K": -1.9}, "PBE0-D3(BJ)_entropy_at_298_K_J_per_mol_K": 31, "ωB97M-V_Gibbs_energy_at_1_bar_kJ_per_mol": {"298 K": 68, "500 K": 61, "700 K": 55}, "D3(BJ)_dispersion's_part_of_PBE0's_value_kJ_per_mol": 2.9}, "barrier": {"path": "One step, in the reactant's spin, in which one molecule of silane passes a hydrogen to the centre and takes the ligand, through a four-membered ring. No other mechanism was searched, and one may be faster.", "search": "It's the lowest found in 16 tries with the learned potential OrbMol-v2, refined in PBE0-D3(BJ). It was followed downhill to both sides in PBE0-D3(BJ) too.", "check_against_measurements": "This kind of step is unchecked, as the check had no such case. A check on 9 measured activation energies (of β-hydride elimination from alkyls of B, Al and Ga, and of the decay of SiH4, Si2H6 and GeH4) missed its marks, as only 5 gave a saddle in PBE0. With ωB97M-V added for such saddles, 9 of the same cases give one, and ωB97M-V is off by a mean of 10 kJ/mol (6.3%), and most on Si2H6, whose saddle lies under its products. Its changes between like molecules are 83% off, and too few are clear for a verdict.", "from_the_separate_reactants_to_the_saddle_without_tunnelling": {"enthalpy_at_298_K_kJ_per_mol": {"ωB97M-V": 126.6, "PBE0-D3(BJ)": 114.7, "r²SCAN-D4": 122.0, "ωB97M(2)": 129.2, "CCSD(T)": 127.0}, "agreement": "The 5 values agree on its sign. They span 15 kJ/mol, or 11% of ωB97M-V's.", "its_parts_kJ_per_mol": {"ωB97M-V electronic energy": 124.2, "spin–orbit shift": 0.0, "PBE0-D3(BJ) zero-point energy": 4.6, "heating to 298 K": -2.2}, "PBE0-D3(BJ)_entropy_at_298_K_J_per_mol_K": -115, "ωB97M-V_Gibbs_energy_at_1_bar_kJ_per_mol": {"298 K": 161, "500 K": 186, "700 K": 211}, "D3(BJ)_dispersion's_part_of_PBE0's_value_kJ_per_mol": -14.7}, "saddle_in_PBE0-D3(BJ)": {"imaginary_wavenumber_cm⁻¹": 224, "breaking": [{"bond": "Si–H", "length_Å": 1.673, "order": 0.43}, {"bond": "Ti–Cl", "length_Å": 2.387, "order": 0.57}], "forming": [{"bond": "Ti–H", "length_Å": 1.79, "order": 0.36}, {"bond": "Cl–Si", "length_Å": 2.338, "order": 0.47}], "moving_hydrogen's_intrinsic_charge_e": -0.24, "centre's_intrinsic_charge_e": 1.17, "atoms_Å": "Ti 0.000 0.000 0.000; Cl 1.328 -1.163 -1.254; Cl 0.468 2.101 -0.465; Cl 0.426 -0.264 2.103; Cl -2.255 0.462 -0.630; Si -2.587 -1.799 -0.133; H -0.956 -1.509 0.109; H -4.037 -1.498 -0.297; H -2.517 -2.440 1.208; H -2.207 -2.668 -1.271"}}, "rates": {"method": "Transition-state theory for this one path, with no tunnelling or recrossing, for a free precursor molecule in 100 Pa of the co-reactant. It's capped where the step or its reverse would outrun the collisions of hard spheres 5 Å across. It's the forward rate alone, in the high-pressure limit, so a small molecule at a reactor's pressure can be far slower, and a surface far faster. The rates aren't checked against measurements, and an error of 10 kJ/mol changes one 8-fold at 300 °C. The methods share their entropies, whose error can be tenfold too, and isn't in the spread.", "200 °C": {"log10_of_the_rate_per_s": {"ωB97M-V": -10.2, "PBE0-D3(BJ)": -8.9, "r²SCAN-D4": -9.7, "ωB97M(2)": -10.5, "CCSD(T)": -10.2}, "spread_across_methods_in_powers_of_ten": 1.6, "in_ωB97M-V": {"set_by": "the saddle", "ΔH_kJ_per_mol": 127, "log10_of_the_prefactor_of_exp(−ΔH/RT)_per_s": 3.9}}, "300 °C": {"log10_of_the_rate_per_s": {"ωB97M-V": -7.7, "PBE0-D3(BJ)": -6.6, "r²SCAN-D4": -7.3, "ωB97M(2)": -8.0, "CCSD(T)": -7.8}, "spread_across_methods_in_powers_of_ten": 1.3, "in_ωB97M-V": {"set_by": "the saddle", "ΔH_kJ_per_mol": 128, "log10_of_the_prefactor_of_exp(−ΔH/RT)_per_s": 3.9}}, "400 °C": {"log10_of_the_rate_per_s": {"ωB97M-V": -6.0, "PBE0-D3(BJ)": -5.1, "r²SCAN-D4": -5.6, "ωB97M(2)": -6.2, "CCSD(T)": -6.0}, "spread_across_methods_in_powers_of_ten": 1.1, "in_ωB97M-V": {"set_by": "the saddle", "ΔH_kJ_per_mol": 129, "log10_of_the_prefactor_of_exp(−ΔH/RT)_per_s": 4.0}}}, "species": [{"species": "TiCl4", "name": "titanium tetrachloride", "formula": "Cl4Ti", "spin": "singlet", "starts_relaxed": {"by the learned potential": 16, "by DFT, until clearly higher": 3}, "in_PBE0-D3(BJ)": {"bonds_to_the_centre": [{"ligand": "Cl", "count": 4, "distances_Å": {"Ti–Cl": 2.163}, "bond_order": 1.08, "relaxed_force_constant_N_per_m": 269, "ligand's_intrinsic_charge_e": -0.29}], "angles_degrees": {"Cl–Ti–Cl": [109]}, "centre's_charge_e": {"intrinsic": 1.18, "Bader": 2.06}, "dipole_moment_D": 0.0, "highest_filled_level_eV": -9.63, "orbital_gap_eV": 5.93, "zero_point_energy_kJ_per_mol": 15.2, "entropy_at_298_K_J_per_mol_K": 351, "strongest_harmonic_infrared_bands_[cm⁻¹,km/mol]": [[509, 438]], "atoms_Å": "Ti 0.000 0.000 0.000; Cl 1.561 -1.172 -0.932; Cl 0.659 2.050 0.199; Cl -0.437 -0.809 1.957; Cl -1.782 -0.070 -1.223"}}, {"species": "SiH4", "name": "silane", "formula": "H4Si", "smiles": "[SiH4]", "spin": "singlet"}, {"species": "TiHCl3", "name": "trichlorohydridotitanium", "formula": "HCl3Ti", "spin": "singlet", "starts_relaxed": {"by the learned potential": 16, "by DFT, until clearly higher": 3}, "in_PBE0-D3(BJ)": {"bonds_to_the_centre": [{"ligand": "H", "count": 1, "distances_Å": {"Ti–H": 1.659}, "bond_order": 0.88, "relaxed_force_constant_N_per_m": 193, "ligand's_intrinsic_charge_e": -0.21}, {"ligand": "Cl", "count": 3, "distances_Å": {"Ti–Cl": 2.163}, "bond_order": 1.07, "relaxed_force_constant_N_per_m": 265, "ligand's_intrinsic_charge_e": -0.32}], "angles_degrees": {"Cl–Ti–Cl": [115, 116], "Cl–Ti–H": [103]}, "centre's_charge_e": {"intrinsic": 1.16, "Bader": 1.99}, "dipole_moment_D": 0.17, "highest_filled_level_eV": -9.65, "orbital_gap_eV": 6.21, "zero_point_energy_kJ_per_mol": 27.7, "entropy_at_298_K_J_per_mol_K": 336, "strongest_harmonic_infrared_bands_[cm⁻¹,km/mol]": [[114, 4], [404, 9], [452, 59], [573, 292], [1842, 123]], "atoms_Å": "Ti 0.000 0.000 0.000; H 0.394 -1.609 0.091; Cl 0.156 0.405 -2.119; Cl 1.512 0.925 1.239; Cl -2.007 0.037 0.805"}}, {"species": "SiH3Cl", "name": "chlorosilane", "formula": "H3ClSi", "spin": "singlet", "starts_relaxed": {"by the learned potential": 16, "by DFT, until clearly higher": 3}, "in_PBE0-D3(BJ)": {"bonds_to_the_centre": [{"ligand": "H", "count": 3, "distances_Å": {"Si–H": 1.48}, "bond_order": 0.94, "relaxed_force_constant_N_per_m": 290, "ligand's_intrinsic_charge_e": -0.12}, {"ligand": "Cl", "count": 1, "distances_Å": {"Si–Cl": 2.055}, "bond_order": 0.91, "relaxed_force_constant_N_per_m": 284, "ligand's_intrinsic_charge_e": -0.34}], "angles_degrees": {"Cl–Si–H": [108], "H–Si–H": [110]}, "centre's_charge_e": {"intrinsic": 0.7, "Bader": 2.76}, "dipole_moment_D": 1.29, "highest_filled_level_eV": -9.04, "orbital_gap_eV": 8.58, "zero_point_energy_kJ_per_mol": 68.4, "entropy_at_298_K_J_per_mol_K": 251, "strongest_harmonic_infrared_bands_[cm⁻¹,km/mol]": [[548, 68], [654, 44], [940, 341], [2242, 52], [2255, 182]], "atoms_Å": "Si 0.000 0.000 0.000; H 1.077 -0.801 -0.624; H 0.398 1.422 0.091; H -0.330 -0.532 1.341; Cl -1.676 -0.131 -1.182"}}], "run_times": ["search over shapes, conformers and spins, with the learned potential OrbMol-v2, 4 runs (5 atoms): 10 to 27 s each on 4 vCPUs (AMD EPYC).", "PBE0-D3(BJ) relaxations and vibrations, in the DFT code, 4 runs (5 atoms): 10 to 136 s each on 4 vCPUs (AMD EPYC).", "single points in four functionals, with PBE0's charges and bond orders, in the DFT code, 5 runs (5 to 10 atoms): 12 to 79 s each on 4 vCPUs (AMD EPYC).", "CCSD(T) in a triple-zeta basis, and MP2 in a quadruple-zeta one, in the DFT code, 2 runs (5 atoms): 16 to 25 s each on 8 vCPUs (AMD EPYC).", "CCSD(T) in a triple-zeta basis, and MP2 in a quadruple-zeta one, in the DFT code, 2 runs (5 atoms): 5 to 6 s each on 4 vCPUs (AMD EPYC).", "search for the saddle point, with the learned potential OrbMol-v2 (10 atoms): 125 s on 4 vCPUs (AMD EPYC).", "PBE0-D3(BJ) saddle search and vibrations, in the DFT code (10 atoms): 603 s on 4 vCPUs (AMD EPYC).", "CCSD(T) in a triple-zeta basis, and MP2 in a quadruple-zeta one, in the DFT code (10 atoms): 64 s on 16 vCPUs (AMD EPYC)."]}